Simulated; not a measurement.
{"formula": "Cs2ReI2Cl4", "space_group": "I4/mmm", "property": "relaxed structure and formation energy", "method": {"name": "r²SCAN+rVV10", "program": "our DFT code"}, "notes": ["A learned potential took the relaxation's first steps, and DFT finished it. No distortion of lower symmetry was looked for, except any that an order of spins or orbitals brings, so the crystal may be unstable against one.", "The values with spin–orbit coupling rest on a further run, with no atom moved and the spins started along c. All the others leave it out. In our tests on six compounds, our DFT code and VASP differed by 0.01 eV per atom on average in the coupling's effect on the formation energy.", "The hull is built from a list of measured and predicted phases of these elements, in the same method. Most of those were relaxed by a learned potential and then loosely by DFT, which in a few left the potential's cell as it was.", "In our tests the cohesive energies of 22 transition metals missed by 0.4 eV per atom on average, and a compound carries its elements' errors in proportion.", "The formation energy is relative to bcc Cs, hcp Re, solid I₂ and Cl₂ molecules.", "Our list of phases has no other structure of this formula, so none was compared.", "Its gap is called direct or indirect in the zone of the magnetic cell, which is twice as large as the crystal's primitive cell and folds its bands.", "Without a U, the gap in r²SCAN+rVV10 of a compound with moments on an open d shell can be several times too narrow.", "With spin–orbit coupling a gap in r²SCAN+rVV10 is usually too narrow, so it needn't be nearer the real one than the gap without.", "The magnetic orders were compared without spin–orbit coupling, which is strong on Re, and can change which is lowest.", "r²SCAN+rVV10 can choose the wrong magnetic order, or give one to a crystal that really has none."], "structure": {"cell": {"a": 7.815, "c": 9.826}, "sites": [["Cs", "4d", 0, 0.5, 0.25], ["Re", "2a", 0, 0, 0], ["I", "4e", 0, 0, 0.2785], ["Cl", "8h", 0.2142, 0.2142, 0]], "relaxed_in": "r²SCAN+rVV10", "before_relaxation": {"source": "a calculated one from the Alexandria database", "space_group": "I4/mmm", "cell": {"a": 8.029, "c": 10.504}, "sites": [["Cs", "4d", 0, 0.5, 0.25], ["Re", "2a", 0, 0, 0], ["I", "4e", 0, 0, 0.2625], ["Cl", "8h", 0.2098, 0.2098, 0]]}}, "values": {"formation_energy_eV_per_atom": -1.43, "energy_above_hull_meV_per_atom": 15, "cohesive_energy_eV_per_atom": 3.4, "band_gap_eV": 1.91, "gap_is_direct": false, "least_direct_gap_eV": 1.97, "density_g_per_cm3": 4.69, "volume_Å3_per_atom": 33.34, "magnetic_order": "antiferromagnetic", "kind_of_order_is_decided_in_this_method": true, "net_moment_μB_per_formula_unit": 0.0, "formation_energy_with_spin_orbit_eV_per_atom": -1.418, "band_gap_with_spin_orbit_eV": 1.48, "dimensions_of_bonding": 3, "is_polar": false, "nearest_neighbours_Å": {"Re–Cl": 2.37, "Re–I": 2.74, "Cs–Cl": 3.72}, "neighbours": {"Cs": "8 Cl at 3.72 Å and 4 I at 3.92 Å [distorted CsCl₈I₄ cuboctahedron]", "Re": "4 Cl at 2.37 Å and 2 I at 2.74 Å [ReCl₄I₂ octahedron]", "I": "1 Re at 2.74 Å and 4 Cs at 3.92 Å", "Cl": "1 Re at 2.37 Å and 4 Cs at 3.72 Å"}, "lowest_mixture_of_other_formulas": [{"formula": "Cs2ReCl6", "space_group": "Fm-3m", "share_of_atoms": 0.667, "formation_energy_eV_per_atom": -1.718, "structure_is_from": "the Materials Project"}, {"formula": "Cs2ReI6", "space_group": "Fm-3m", "share_of_atoms": 0.333, "formation_energy_eV_per_atom": -0.898, "structure_is_by_analogy": true}], "energy_above_that_mixture_meV_per_atom": 15}, "notes_on_the_results": {"on_the_method": {"known_error": "On compounds with a large volume per atom in our tests, it missed measured formation enthalpies by 0.06 eV per atom and volumes by 1.7% on average. Its competing phases and elements may have used any of our builds. Put on one zero, their energies agreed within 0.13 meV per atom in nine of ten, but about one magnetic run in fifty ended in another state."}}, "run_times": {"relaxation_and_ground_state": ["The learned potential PET-MAD, first guess at the structure, which DFT may not use (9 atoms): 11 s on 4 vCPUs (AMD EPYC).", "Our DFT code, r²SCAN+rVV10 single point, 8 runs: from 6 s (9 atoms, 3×3×3 k-mesh, light settings) to 23 s (9 atoms, 128 k-points, spin-polarised) on 4 vCPUs (Intel Xeon), summing to 1.9 min.", "Our DFT code, r²SCAN+rVV10 single point (18 atoms, 64 k-points, spin-polarised): 11 s on 16 vCPUs (Intel Xeon).", "Our DFT code, r²SCAN+rVV10 relaxation (9 atoms, 3×3×3 k-mesh, spin-polarised, 6 steps): 22 s on 4 vCPUs (Intel Xeon).", "Our DFT code, r²SCAN+rVV10 single point with band energies, 4 runs (18 atoms, spin-polarised): from 19 s (64 k-points, bands at 7 k-points) to 29 s (64 k-points, bands at 29 k-points) on 16 vCPUs (Intel Xeon), summing to 94 s.", "Our DFT code, r²SCAN+rVV10+SOC single point with band energies, 2 runs (18 atoms, 18 k-points): 35 s (bands at 11 k-points) and 37 s (with a search for the band edges over many further k-points) on 16 vCPUs (Intel Xeon).", "Together these used 57 vCPU-minutes."]}}